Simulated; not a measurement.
{"formula": "La2Ir4InGa3", "space_group": "P-4m2", "property": "plasma frequency and Fermi velocity", "method": {"name": "r²SCAN", "program": "The DFT code and BoltzTraP2 26.3.1", "known_error": "In our tests on 28 metals, its plasma frequencies missed the measured ones by 13% in the median and were mostly too high, most of all in the magnets Fe and FeSn, at 1.7 and 2.6 times the measured."}, "notes": ["BoltzTraP2 interpolated the bands from 115 irreducible k-points. The sums over the Fermi surface are at 300 K, without spin–orbit coupling. The plasma frequency is Drude's, unscreened. All electrons are taken to have one mean free path λ, which isn't calculated. Correlations that make electrons heavier are left out."], "structure": {"cell": {"a": 4.328, "c": 10.492}, "sites": [["La", "2g", 0, 0.5, 0.2331], ["Ir", "1a", 0, 0, 0], ["Ir", "1b", 0.5, 0.5, 0], ["Ir", "2g", 0, 0.5, 0.6436], ["In", "1c", 0.5, 0.5, 0.5], ["Ga", "1d", 0, 0, 0.5], ["Ga", "2g", 0, 0.5, 0.8811]], "relaxed_in": "r²SCAN", "starting_structure": "a calculated one from the Alexandria database"}, "values": {"plasma_frequency_eV": 3.72, "rms_fermi_velocity_1e5_m_per_s": 5.16, "resistivity_times_mean_free_path_1e-16_ohm_m2": 18.9, "lowest_plasma_frequency_eV": 3.18, "highest_plasma_frequency_eV": 3.96, "resistivity_times_mean_free_path_along_best_axis_1e-16_ohm_m2": 16.4, "resistivity_times_mean_free_path_along_worst_axis_1e-16_ohm_m2": 26.9}, "ground_state": {"method": "r²SCAN", "program": "dft", "energy_above_hull_meV_per_atom": 25, "magnetic_order": "none"}, "notes_on_the_results": {"notes": ["The plasma frequency is 3.96 eV in the ab plane and 3.18 along c, with a root mean square of 3.72. On their own k-mesh, these sums have 0.39 states per eV and atom at the Fermi level.", "The resistivity times λ is 16.4 × 10⁻¹⁶ Ω m² in the ab plane and 26.9 along c, with a harmonic mean of 18.9."]}, "run_times": {"this_property": ["r²SCAN single point with band energies (10 atoms, 256 k-points, bands at 50 k-points): 25 s on 4 vCPUs (AMD EPYC).", "r²SCAN single point with band energies, 2 runs (10 atoms, 256 k-points): 16 s (bands at 115 k-points) and 36 s (bands at 320 k-points) on 16 vCPUs (AMD EPYC).", "BoltzTraP2, band interpolation and Boltzmann transport, 2 runs (10 atoms, 9 bands): 4 s (50 irreducible k-points) and 5 s (115 irreducible k-points) on 4 vCPUs (AMD EPYC).", "Together these used 16 vCPU-minutes."]}}